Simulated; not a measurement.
{"formula": "Tl2USnS4", "space_group": "P2/m", "property": "effective masses", "method": {"name": "r²SCAN+rVV10 without spin–orbit coupling or phonons, as the bare bands' conductivity masses, averaged over each edge's carriers at 300 K", "program": "The DFT code and BoltzTraP2 26.3.1"}, "notes": ["A carrier's mass is the harmonic mean over directions.", "The distance to the next band is the least at one k-point, among the states within 0.1 eV of the edge.", "The moments are held in their order, which a real crystal may have lost at 300 K. Another order, even of nearly the same energy, can halve or double a heavy mass.", "Values are capped at 50 mₑ. A heavier mass is only rough, and the interpolation's noise can make it far too light.", "In reality an actinide's 5f bands are much changed by spin–orbit coupling and by correlation, which are left out, so the figures for any edge that is made of them are only a rough guide.", "The remaining notes are on the crystal's structure and ground state.", "A partly filled 5f shell has several states in r²SCAN, and a calculation can end in one that is up to 0.1 eV per atom above the lowest, with another gap and another ranking of the magnetic orders.", "The ground state's moments on uranium are the spins alone, without the orbital moments that spin–orbit coupling brings. The real moments on uranium, and their order, may be quite different, or they may vanish.", "r²SCAN puts the filled 5f levels of uranium too high and the empty ones too low, so the real gap may be much wider than r²SCAN's. The ground state leaves out spin–orbit coupling, which may narrow or close its gap.", "r²SCAN+rVV10 can choose the wrong magnetic order, or give one to a crystal that really has none."], "caution": "Some of these results are doubtful; see the notes after them.", "values": {"electron_mass_mₑ": 7.5, "electron_masses_by_direction_mₑ": {"along b": 3.1, "at 14° from c": 21, "at 14° from the normal to the bc plane": 36}, "electron_density_of_states_mass_mₑ": 7.3, "effective_density_of_conduction_states_at_300_K_per_cm3": 4.9e+20, "distance_to_the_next_conduction_band_of_its_spin_eV": 0.0, "hole_mass_mₑ": 2.0, "hole_masses_by_direction_mₑ": {"along b": 0.68, "at 2° from the normal to the ab plane": "over 50", "at 2° from a": "over 50"}, "hole_density_of_states_mass_mₑ": 5.3, "effective_density_of_valence_states_at_300_K_per_cm3": 3.1e+20, "distance_to_the_next_valence_band_of_its_spin_eV": 0.13}, "structure": {"cell": {"a": 7.173, "b": 4.105, "c": 7.625, "beta": 107.54}, "sites": [["Tl", "1a", 0, 0, 0], ["Tl", "1e", 0.5, 0.5, 0], ["U", "1f", 0, 0.5, 0.5], ["Sn", "1g", 0.5, 0, 0.5], ["S", "2m", 0.2215, 0, 0.7009], ["S", "2n", 0.2445, 0.5, 0.2973]], "relaxed_in": "r²SCAN+rVV10", "starting_structure": "a calculated one from the Alexandria database"}, "ground_state": {"method": "r²SCAN+rVV10", "program": "dft", "energy_above_hull_meV_per_atom": 26, "magnetic_order": "antiferromagnetic"}, "notes_on_the_results": {"notes": ["Holes: 0.68 mₑ along b, 560 at 2° from the normal to the ab plane and over 1300 at 2° from a, with a harmonic mean of 2.04. Their density-of-states mass, with all bands and valleys, is 5.30 mₑ. At the edge's own wavevector, the next band of its spin lies 0.13 eV lower. Among the states within 0.1 eV of the edge, that vertical distance is no smaller.", "The gap of these bands, 0.66 eV, is well under HSE06's, 1.29, so their edges may be other states than the real ones, or have other shapes.", "The magnetic cell is twice as large as the crystal's primitive cell. That folds the bands, so the next band can be the same one, brought from another wavevector."], "on_the_method": {"known_error": "We have no test on magnets or on bands as narrow as its electrons', whose masses depend strongly on the functional, and whose real carriers often hop as small polarons."}}, "run_times": {"this_property": ["r²SCAN+rVV10 single point with band energies, 7 runs (16 atoms, 100 k-points, spin-polarised): from 20 s (bands at 2 k-points) to 72 s (bands at 320 k-points) on 16 vCPUs, summing to 5.3 min.", "BoltzTraP2, band interpolation and Boltzmann transport (16 atoms, 18 bands, 453 irreducible k-points): 18 s on 4 vCPUs (AMD EPYC).", "Together these used 86 vCPU-minutes."]}}